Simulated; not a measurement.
{"formula": "SrCu2O3", "space_group": "Cmmm", "property": "altermagnetism and spin splitting", "method": {"name": "r²SCAN", "program": "dft", "known_error": "Its classing of a given order agreed with a second analysis for all 137 antiferromagnets in our tests, so it is as sure as the calculated order and structure."}, "notes": ["These values belong to the calculated collinear order, which may well not be the real one, and another order would have others.", "In the calculated order, spins are opposed in half of the Cu–Cu pairs at 2.77 Å and in all at 3.50 Å. The real crystal's pattern can be another.", "The remaining notes are on the crystal's structure and ground state.", "The measured crystal that matches it was made under high pressure, and may be only metastable at normal pressure.", "r²SCAN can choose the wrong magnetic order, or give one to a crystal that really has none."], "caution": "The crystal's structure or ground state is in some doubt; see the notes after the results.", "structure": {"cell": {"a": 3.919, "b": 11.526, "c": 3.505}, "sites": [["Sr", "2a", 0, 0, 0], ["Cu", "4j", 0, 0.3347, 0.5], ["O", "2c", 0.5, 0, 0.5], ["O", "4j", 0, 0.1703, 0.5]], "relaxed_in": "r²SCAN", "starting_structure": "a calculated one from the Materials Project"}, "values": {"is_altermagnet": false, "largest_spin_moment_within_a_sphere_μB": 0.51}, "ground_state": {"method": "r²SCAN", "program": "dft", "energy_above_hull_meV_per_atom": 8, "magnetic_order": "antiferromagnetic"}, "notes_on_the_results": {"notes": ["It isn't an altermagnet, since a translation takes one spin's atoms to the other's, which makes the two spins' bands the same at every k-point. None of the orders that were searched is one.", "The remaining notes are on the crystal's structure and ground state.", "The crystal's relaxation began in space group Pmmn with 12 atoms in the primitive cell, and ended within 0.03 Å of the higher symmetry of space group Cmmm.", "Without a U, the gap in r²SCAN of a compound with moments on an open d shell can be several times too narrow."]}}